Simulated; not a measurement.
{"film": "amorphous Ga₂O₃", "defect": "an oxygen vacancy", "method": "Plane-wave PAW DFT in VASP 6.6.1, with the potentials In_d, Ga_d_GW, Zn, O and H, at 450 eV, in a periodic amorphous cell of about 72 metal atoms, made self-consistent at the one k-point (¼, ¼, ¼). Each run begins with a rough one in PBEsol, which in a charged cell gives a BRMIX warning, as it starts from neutral atoms. Every run is a single point at a structure that r²SCAN relaxed in our DFT code, in a cell that a learned potential had quenched. A defect's structure is a minimum from a search about one site. It needn't be the lowest there, nor its charge the stable one. The cell has one defect for about 100 O, and a uniform background cancels any charge. Its O are matched to the perfect film's by the least movement, which also names any vacant site, and a distance from the defect is from the nearest of that site and its H. r²SCAN and LAK are meta-GGAs, and HSE06 is a screened hybrid. A hyperfine coupling, as ESR or ENDOR sees it, is between the cell's one unpaired electron and a nucleus, with the atoms at rest, scalar relativity and no spin–orbit coupling. It has an isotropic (Fermi contact) part and a dipolar one, and its principal values include both. The core's polarisation is included for O, and left out for the metals. The nuclear g-factors are 5.586 for ¹H, −0.758 for ¹⁷O, 1.231 for ¹¹⁵In, 1.344 for ⁶⁹Ga and 0.350 for ⁶⁷Zn, from PySCF's table. An atom's spin is that within its own sphere, so the atoms' spins add up to less than one, and H's small sphere holds only about 37% of a neutral H atom's. The spread is the share of the atoms over which the spin lies, by the participation ratio of their spins' sizes. The pattern's standard deviation is that in field of all the ESR lines together, resolved splittings included, from the couplings of all the cell's In, Ga and H, taken as those isotopes, over all directions, at a g of 2 and in a much greater field. It isn't one line's width, and where one nucleus gives most of it, ESR may see separate lines. In, Ga and Zn count as bonded to O within 2.65, 2.35 and 2.5 Å, and to H within 2.45, 2.2 and 2.25, and H to O within 1.3.", "film's_making": "The film is modelled by 8 cubic, periodic and stoichiometric cells of 180 atoms, with no surface and no hydrogen of their own. A learned potential cooled each from a melt, at 10 K/ps from 1,900 to 700 K, at no pressure. r²SCAN relaxed the cells to zero pressure, though a cube keeps a shear stress of about 1 GPa, and aged them: it put a vacancy (neutral, and +2) or a proton at each O, or a hydride beside each metal atom, relaxed, undid that and relaxed again, and kept any form that was over 0.04 eV lower with no O–O or metal–metal bond. A wider search can still find lower ones. A sputtered or ALD film isn't made so, and its structure may differ.", "known_errors": "Such a form is almost never the stable one, and many sites have none. Of about 2,100, 99% lay over the mean of the two neighbouring charges in HSE06, and a neutral H atom by 1.7 to 3.2 eV. In eight small radicals in r²SCAN, each element's largest principal values were on average within 3% of those of PySCF with all electrons. In another, whose spin lies in a p orbital of O, r²SCAN's isotropic part there was 50% too large, and HSE06's 4%. At a Zn with spin in its d shell, the core's term that is left out can exceed the isotropic coupling. In six defects' cells in r²SCAN, four k-points moved the largest isotropic coupling by at most 3%, though in three the gap closed, so a larger cell, which wasn't tried, might not hold the electron so. LAK's and HSE06's values are at r²SCAN's structure, and would differ at their own. No second code has repeated a film.", "lab_check": "Against the largest principal values at ten nuclei, of interstitial Zn in ZnSe, H in CaF₂, muonium in MgO and the radicals ZnH, GaO and InO, HSE06's median miss was 5%, with eight within 30%, which passes our bars of 15% and three quarters. r²SCAN's was 5%, and LAK's 6%. But the only Ga and In among them, in GaO and InO, were 46 and 68% too small in HSE06, 30 and 44% in r²SCAN, and 10 and 12% in LAK. We found no measured coupling of a vacancy, or in a film.", "series": "Hyperfine couplings: oxygen vacancies in amorphous Ga₂O₃", "cell": {"name": "cell 7, site 179", "atoms_with_no_defect": "Ga72 O108", "side_Å": 12.8, "film's_density_g/cm³": 5.26}, "charge": "+1", "metals_about_the_vacant_site_in_the_perfect_film": "Ga3", "atoms_within_4_Å_of_the_defect_or_described_below,_by_their_numbers_in_this_cell,_xyz_in_Å": "the vacant site: 0.00 0.00 0.00; O 90: 1.33 1.05 -0.15; Ga 65: -1.13 -1.20 0.47; Ga 59: 1.53 -0.79 -0.02; Ga 48: -0.42 1.75 -0.10; O 169: -1.39 0.68 1.12; O 133: -1.22 -2.03 -1.38; O 167: -1.20 1.96 -1.75; O 99: -0.26 -2.44 1.62; O 101: 2.38 -1.60 1.49; O 117: 2.37 -1.78 -1.32; O 152: -2.63 -2.06 1.03; O 130: -0.40 3.46 0.65; O 110: 0.94 0.94 -3.31; Ga 54: -0.89 0.86 -3.50; Ga 27: 2.76 2.51 0.05; Ga 52: -2.02 1.67 2.69; O 176: 2.05 2.70 1.81; Ga 0: -2.71 -1.48 -2.38; O 123: -3.75 -0.71 -1.10; Ga 58: 1.34 -2.93 2.31", "about_this_form": ["The perfect film here is a lower form of the cell, to which the search for this defect led."], "electrons": "one more than O²⁻, OH⁻, H⁻ and H₂ need", "spin's_spread": {"r²SCAN": 0.045, "LAK": 0.045, "HSE06": 0.041}, "atom_with_the_most_spin_in_its_sphere": {"r²SCAN": "Ga 59", "LAK": "Ga 59", "HSE06": "Ga 59"}, "nuclei,_which_are_any_H_and_the_atoms_with_the_most_spin_or_contact_density": [{"nucleus": "⁶⁹Ga of atom 59", "neighbours": "O at 1.83, 1.86 and 1.91 Å; nearest metal Ga at 2.74 Å", "from_the_defect_Å": 1.73, "in_the_perfect_film": "O at 1.81, 1.86, 1.88 and 1.92 Å; nearest metal Ga at 3.04 Å", "moved_from_there_Å": 0.42, "spin_in_s,_p_and_d": {"r²SCAN": "0.076 0.088 0.015", "LAK": "0.076 0.088 0.015", "HSE06": "0.078 0.092 0.017"}, "isotropic_coupling_MHz": {"r²SCAN": 1462, "LAK": 1471, "HSE06": 1482}, "principal_values_MHz": {"r²SCAN": [1400, 1404, 1583], "LAK": [1405, 1407, 1602], "HSE06": [1417, 1420, 1608]}}, {"nucleus": "⁶⁹Ga of atom 65", "neighbours": "O at 1.83, 1.90, 2.00 and 2.03 Å; nearest metal Ga at 2.74 Å", "from_the_defect_Å": 1.71, "in_the_perfect_film": "O at 1.81, 1.84, 1.87 and 1.88 Å; nearest metal Ga at 2.78 Å", "moved_from_there_Å": 0.37, "spin_in_s,_p_and_d": {"r²SCAN": "0.057 0.051 0.014", "LAK": "0.056 0.050 0.013", "HSE06": "0.059 0.053 0.016"}, "isotropic_coupling_MHz": {"r²SCAN": 1115, "LAK": 1087, "HSE06": 1127}, "principal_values_MHz": {"r²SCAN": [1074, 1076, 1194], "LAK": [1043, 1045, 1173], "HSE06": [1084, 1087, 1210]}}, {"nucleus": "¹⁷O of atom 90", "neighbours_(and_how_many_O_each_metal_has)": "Ga at 1.86 Å (3 O), Ga at 1.89 Å (4 O), Ga at 2.05 Å (5 O)", "from_the_defect_Å": 1.7, "in_the_perfect_film": "Ga at 1.81 Å (4 O), Ga at 1.89 Å (5 O), Ga at 1.93 Å (5 O)", "moved_from_there_Å": 1.51, "spin_in_s,_p_and_d": {"r²SCAN": "0.008 0.076 0.000", "LAK": "0.008 0.079 0.000", "HSE06": "0.009 0.073 0.000"}, "isotropic_coupling_MHz": {"r²SCAN": -74, "LAK": -76, "HSE06": -72}, "principal_values_MHz": {"r²SCAN": [-58, -59, -104], "LAK": [-61, -61, -105], "HSE06": [-57, -57, -102]}}, {"nucleus": "¹⁷O of atom 99", "neighbours_(and_how_many_O_each_metal_has)": "Ga at 1.82 Å (4 O), Ga at 1.90 Å (4 O), Ga at 1.92 Å (5 O)", "from_the_defect_Å": 2.94, "in_the_perfect_film": "Ga at 1.82 Å (4 O), Ga at 1.87 Å (4 O), Ga at 1.93 Å (5 O)", "moved_from_there_Å": 0.22, "spin_in_s,_p_and_d": {"r²SCAN": "0.008 0.070 0.000", "LAK": "0.008 0.071 0.000", "HSE06": "0.008 0.067 0.000"}, "isotropic_coupling_MHz": {"r²SCAN": -72, "LAK": -74, "HSE06": -71}, "principal_values_MHz": {"r²SCAN": [-57, -58, -100], "LAK": [-61, -61, -101], "HSE06": [-57, -58, -99]}}, {"nucleus": "⁶⁹Ga of atom 52", "neighbours": "O at 1.85, 1.88, 1.90 and 1.96 Å; nearest metal Ga at 2.99 Å", "from_the_defect_Å": 3.76, "in_the_perfect_film": "O at 1.84, 1.86, 1.88 and 1.88 Å; nearest metal Ga at 2.84 Å", "moved_from_there_Å": 0.4, "spin_in_s,_p_and_d": {"r²SCAN": "0.006 0.005 0.001", "LAK": "0.005 0.005 0.001", "HSE06": "0.005 0.005 0.001"}, "isotropic_coupling_MHz": {"r²SCAN": 119, "LAK": 105, "HSE06": 101}, "principal_values_MHz": {"r²SCAN": [115, 116, 127], "LAK": [100, 101, 113], "HSE06": [97, 97, 109]}}, {"nucleus": "⁶⁹Ga of atom 27", "neighbours": "O at 1.84, 1.87, 1.91, 2.05 and 2.08 Å; nearest metal Ga at 2.97 Å", "from_the_defect_Å": 3.73, "in_the_perfect_film": "O at 1.85, 1.93, 1.94, 1.95 and 1.98 Å; nearest metal Ga at 2.80 Å", "moved_from_there_Å": 0.29, "spin_in_s,_p_and_d": {"r²SCAN": "0.003 0.004 0.003", "LAK": "0.002 0.004 0.003", "HSE06": "0.002 0.004 0.002"}, "isotropic_coupling_MHz": {"r²SCAN": 47.9, "LAK": 42.6, "HSE06": 39.7}, "principal_values_MHz": {"r²SCAN": [43.6, 43.9, 56.2], "LAK": [38.1, 38.3, 51.3], "HSE06": [35.7, 35.9, 47.6]}}], "ESR_pattern's_standard_deviation_mT": {"whole": {"r²SCAN": 73.8, "LAK": 73.4, "HSE06": 74.6}, "without_the_nucleus_that_adds_most": {"r²SCAN": 45.0, "LAK": 43.8, "HSE06": 45.3}}, "run_times": ["r²SCAN single point with spin, and hyperfine couplings, in VASP (179 atoms): 1,737 s on 16 vCPUs (AMD EPYC).", "LAK single point with spin, and hyperfine couplings, in VASP (179 atoms): 1,717 s on 16 vCPUs (AMD EPYC).", "HSE06 single point with spin, and hyperfine couplings, in VASP (179 atoms): 4,552 s on 32 vCPUs (AMD EPYC)."]}